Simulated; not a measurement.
{"reaction": "Sn(tBu)(NMe2)3 → Sn(tBu)(NMe2)2 + NMe2", "what": "Loss of NMe2 from (tert-butyl)tris(dimethylamido)tin as a radical, in the gas", "ligands": {"tBu": "tert-butyl", "NMe2": "dimethylamido"}, "about": "Each species is calculated as one uncharged molecule in vacuum, in its lowest form found, whatever its form in a real solid, liquid or vapour. Molecules are chosen to fill series, and some have never been made.", "series": ["Loss of NMe2 from Sn(NMe2)3Z as a radical, in the gas"], "method": {"program": "The DFT code, in Gaussian basis sets, with all electrons and scalar relativity (X2C).", "structures": "Shapes, conformers and spins were searched with the learned potential OrbMol-v2. The lowest few of each spin were then relaxed in PBE0-D3(BJ), which also gave the harmonic vibrations. That used x2c-TZVPPall on C and H, and the energies' basis on other atoms.", "energies": "Single points on those structures, each with a search for lower electronic states, in x2c-TZVPPall (quadruple zeta from K on) with added diffuse functions, and with no counterpoise correction. Open shells are unrestricted, and so is a singlet where that lowers it. Each species has the spin that is lowest in ωB97M-V, which is the main method. ωB97M(2) is a double hybrid.", "CCSD(T)": "On restricted Hartree–Fock orbitals, in x2c-TZVPPall, plus MP2's change on going to x2c-QZVPPall with added diffuse functions. Hf to Hg instead have cc-pwCVTZ-PP and cc-pwCVQZ-PP, with core potentials. The valence is correlated, with any shells just under it, and the rest is frozen. It isn't extrapolated to a complete basis.", "thermal_terms": "An ideal gas at 1 bar, of rigid rotors with PBE0-D3(BJ)'s unscaled harmonic vibrations. The entropy of modes under about 100 cm⁻¹ is damped by Grimme's formula. Only one conformer counts, so entropies and free energies of floppy molecules are rough. All the methods share these terms, and the spin–orbit shift.", "charges_and_bond_orders": "Intrinsic charges and spin populations come from the DFT code's own form of intrinsic atomic orbitals, and bond orders are Wiberg–Mayer indices in similar orbitals.", "spin_orbit_coupling": "Its shift is that of self-consistent two-component PBE0, in a triple-zeta basis with spin–orbit core potentials on heavy atoms. A light degenerate radical has its first-order lowering instead, and a free F, Cl or Br atom has its hydride's shift plus that lowering (an atom's from the DFT code's built-in PBE atom)."}, "check_against_measurements": "This reaction counts as unchecked, as the check had too few cases like it. On 36 measured main-group bond enthalpies (nearly all to H, halogens or alkyls, and none of them to Ga or In), ωB97M-V is off by a mean of 10 kJ/mol (3.1%), and passes the marks that were set beforehand.", "check_of_the_search": "Of 139 random reactions that were searched again, with 2.5 times the effort and other random starts, 0 of 263 species and 2 of 32 saddles came out over 4 kJ/mol lower. The largest fall in a barrier was 41 kJ/mol (13%). The reaction enthalpies moved by a mean of 0.1 kJ/mol (0.04%). That leaves out 1 whose repeat hadn't ended.", "products_less_reactants": {"enthalpy_at_298_K_kJ_per_mol": {"ωB97M-V": 244.1, "PBE0-D3(BJ)": 223.0, "r²SCAN-D4": 195.6, "ωB97M(2)": 250.6, "CCSD(T)": 249.3}, "agreement": "The 5 values agree on its sign. They span 55 kJ/mol, or 23% of ωB97M-V's.", "its_parts_kJ_per_mol": {"ωB97M-V electronic energy": 256.8, "spin–orbit shift": -0.2, "PBE0-D3(BJ) zero-point energy": -14.0, "heating to 298 K": 1.5}, "PBE0-D3(BJ)_entropy_at_298_K_J_per_mol_K": 200, "ωB97M-V_Gibbs_energy_at_1_bar_kJ_per_mol": {"298 K": 184, "500 K": 142, "700 K": 100}, "D3(BJ)_dispersion's_part_of_PBE0's_value_kJ_per_mol": 22.7}, "the_broken_bond_in_PBE0-D3(BJ)": {"ligand": "NMe2", "distances_Å": {"Sn–N": 2.035}, "bond_order": 0.77, "relaxed_force_constant_N_per_m": 243, "ligand's_intrinsic_charge_e": -0.38, "ligand's_Bader_charge_e": -0.56, "electronic_energy_to_part_the_unrelaxed_fragments_kJ_per_mol": 253, "their_relaxation_afterwards_kJ_per_mol": {"the rest": -16, "the ligand": -2}}, "ceilings_on_the_rate": {"method": "A rough ceiling, as no path was searched: the equilibrium constant, times the rate at which the two products would rejoin if every collision of hard spheres 5 Å across did so, and at most kT/h. A barrier to rejoining, a change of spin or the need to line up makes the real rate lower, perhaps by powers of ten. It's the forward rate alone, in the high-pressure limit, so a small molecule at a reactor's pressure can be far slower, and a surface far faster. The rates aren't checked against measurements, and an error of 10 kJ/mol changes one 8-fold at 300 °C. The methods share their entropies, whose error can be tenfold too, and isn't in the spread.", "200 °C": {"log10_of_the_rate_per_s": {"ωB97M-V": -6.5, "PBE0-D3(BJ)": -4.2, "r²SCAN-D4": -1.2, "ωB97M(2)": -7.2, "CCSD(T)": -7.1}, "spread_across_methods_in_powers_of_ten": 6.1, "in_ωB97M-V": {"set_by": "the products' parting", "ΔH_kJ_per_mol": 243, "log10_of_the_prefactor_of_exp(−ΔH/RT)_per_s": 20.3}}, "300 °C": {"log10_of_the_rate_per_s": {"ωB97M-V": -1.8, "PBE0-D3(BJ)": 0.1, "r²SCAN-D4": 2.6, "ωB97M(2)": -2.4, "CCSD(T)": -2.3}, "spread_across_methods_in_powers_of_ten": 5.0, "in_ωB97M-V": {"set_by": "the products' parting", "ΔH_kJ_per_mol": 242, "log10_of_the_prefactor_of_exp(−ΔH/RT)_per_s": 20.2}}, "400 °C": {"log10_of_the_rate_per_s": {"ωB97M-V": 1.5, "PBE0-D3(BJ)": 3.1, "r²SCAN-D4": 5.3, "ωB97M(2)": 1.0, "CCSD(T)": 1.1}, "spread_across_methods_in_powers_of_ten": 4.3, "in_ωB97M-V": {"set_by": "the products' parting", "ΔH_kJ_per_mol": 241, "log10_of_the_prefactor_of_exp(−ΔH/RT)_per_s": 20.2}}}, "species": [{"species": "Sn(tBu)(NMe2)3", "name": "(tert-butyl)tris(dimethylamido)tin", "formula": "C10H27N3Sn", "spin": "singlet", "starts_relaxed": {"by the learned potential": 32, "by DFT, until clearly higher": 2}, "in_PBE0-D3(BJ)": {"bonds_to_the_centre": [{"ligand": "tBu", "count": 1, "distances_Å": {"Sn–C": 2.178}, "bond_order": 0.78, "relaxed_force_constant_N_per_m": 182, "ligand's_intrinsic_charge_e": -0.2}, {"ligand": "NMe2", "count": 2, "distances_Å": {"Sn–N": 2.035}, "bond_order": 0.77, "relaxed_force_constant_N_per_m": 243, "ligand's_intrinsic_charge_e": -0.38}, {"ligand": "NMe2", "count": 1, "distances_Å": {"Sn–N": 2.024}, "bond_order": 0.79, "relaxed_force_constant_N_per_m": 266, "ligand's_intrinsic_charge_e": -0.39}], "angles_degrees": {"C–Sn–N": [113, 114], "N–Sn–N": [100, 116]}, "centre's_charge_e": {"intrinsic": 1.35, "Bader": 1.98}, "dipole_moment_D": 1.41, "highest_filled_level_eV": -5.6, "orbital_gap_eV": 5.29, "zero_point_energy_kJ_per_mol": 959.7, "entropy_at_298_K_J_per_mol_K": 632, "strongest_harmonic_infrared_bands_[cm⁻¹,km/mol]": [[989, 299], [2941, 470], [2954, 244], [3000, 269], [3011, 161]], "atoms_Å": "Sn 0.000 0.000 0.000; C -2.534 0.317 1.558; C -1.971 -0.716 0.589; C -2.930 -0.913 -0.576; C -1.752 -2.038 1.314; H -2.691 1.288 1.083; H -3.503 -0.026 1.942; H -1.877 0.470 2.418; H -2.570 -1.653 -1.293; H -3.895 -1.272 -0.195; H -3.123 0.013 -1.121; H -2.710 -2.415 1.694; H -1.080 -1.928 2.169; H -1.333 -2.805 0.658; C 0.398 -2.195 -2.071; N 1.044 -1.366 -1.088; C 2.398 -1.033 -1.457; H 0.301 -1.717 -3.060; H -0.603 -2.484 -1.743; H 0.967 -3.123 -2.220; H 2.864 -0.418 -0.684; H 2.468 -0.487 -2.412; H 3.001 -1.945 -1.562; C 1.147 1.386 2.424; N 1.281 0.255 1.546; C 1.906 -0.880 2.170; H 0.654 2.214 1.910; H 2.133 1.740 2.757; H 0.567 1.159 3.335; H 2.929 -0.634 2.491; H 1.970 -1.715 1.471; H 1.368 -1.229 3.068; C -1.109 2.354 -1.578; N -0.040 1.900 -0.729; C 1.222 2.517 -1.057; H -2.063 1.918 -1.275; H -0.958 2.119 -2.645; H -1.217 3.445 -1.505; H 1.155 3.607 -0.940; H 2.007 2.160 -0.387; H 1.545 2.322 -2.092"}}, {"species": "Sn(tBu)(NMe2)2", "name": "(tert-butyl)bis(dimethylamido)tin", "formula": "C8H21N2Sn", "spin": "doublet", "⟨S²⟩_in_ωB97M-V": 0.76, "starts_relaxed": {"by the learned potential": 32, "by DFT, until clearly higher": 2}, "in_PBE0-D3(BJ)": {"bonds_to_the_centre": [{"ligand": "tBu", "count": 1, "distances_Å": {"Sn–C": 2.256}, "bond_order": 0.76, "relaxed_force_constant_N_per_m": 106, "ligand's_intrinsic_charge_e": -0.16}, {"ligand": "NMe2", "count": 2, "distances_Å": {"Sn–N": 2.064}, "bond_order": 0.86, "relaxed_force_constant_N_per_m": 205, "ligand's_intrinsic_charge_e": -0.32}], "angles_degrees": {"C–Sn–N": [101, 107], "N–Sn–N": [99]}, "centre's_charge_e": {"intrinsic": 0.81, "Bader": 1.28}, "centre's_intrinsic_spin_population": 0.43, "dipole_moment_D": 0.39, "highest_filled_level_eV": -4.99, "orbital_gap_eV": 2.3, "zero_point_energy_kJ_per_mol": 743.0, "entropy_at_298_K_J_per_mol_K": 553, "strongest_harmonic_infrared_bands_[cm⁻¹,km/mol]": [[985, 192], [2952, 428], [2960, 264], [2994, 231], [3004, 169]], "atoms_Å": "Sn 0.000 0.000 0.000; C 0.741 2.665 -1.271; C -0.323 2.214 -0.287; C -0.184 2.954 1.028; C -1.706 2.381 -0.889; H 0.668 2.127 -2.218; H 1.751 2.534 -0.876; H 0.611 3.734 -1.488; H -0.931 2.649 1.764; H 0.803 2.812 1.474; H -0.317 4.032 0.861; H -1.882 3.443 -1.111; H -1.804 1.826 -1.824; H -2.500 2.051 -0.216; C -1.215 -1.464 -2.444; N -0.129 -0.665 -1.950; C 1.075 -0.828 -2.720; H -2.119 -1.282 -1.863; H -1.426 -1.203 -3.492; H -1.007 -2.547 -2.426; H 1.879 -0.202 -2.326; H 0.906 -0.534 -3.766; H 1.443 -1.866 -2.734; C -2.487 -0.123 1.793; N -1.763 -0.776 0.735; C -1.918 -2.207 0.792; H -2.351 0.959 1.755; H -2.187 -0.463 2.797; H -3.564 -0.320 1.699; H -1.623 -2.629 1.765; H -1.320 -2.698 0.023; H -2.968 -2.490 0.624"}}, {"species": "NMe2", "name": "dimethylaminyl radical", "formula": "C2H6N", "smiles": "C[N]C", "spin": "doublet", "⟨S²⟩_in_ωB97M-V": 0.754}], "run_times": ["search over shapes, conformers and spins, with the learned potential OrbMol-v2, 3 runs (9 to 41 atoms): 11 to 454 s each on 4 vCPUs (AMD EPYC).", "PBE0-D3(BJ) relaxations and vibrations, in the DFT code, 2 runs (32 to 41 atoms): 627 to 694 s each on 16 vCPUs (AMD EPYC).", "single points in four functionals, with PBE0's charges and bond orders, in the DFT code, 2 runs (32 to 41 atoms): 164 to 268 s each on 16 vCPUs (AMD EPYC).", "PBE0-D3(BJ) relaxations and vibrations, in the DFT code (9 atoms): 16 s on 4 vCPUs (AMD EPYC).", "single points in four functionals, with PBE0's charges and bond orders, in the DFT code (9 atoms): 31 s on 4 vCPUs (AMD EPYC).", "PBE0 single points without and with spin–orbit coupling, in the DFT code (41 atoms): 35 s on 16 vCPUs (AMD EPYC).", "CCSD(T) in a triple-zeta basis, and MP2 in a quadruple-zeta one, in the DFT code, 2 runs (32 to 41 atoms): 130 to 158 s each on one H200.", "PBE0 single points without and with spin–orbit coupling, in the DFT code (32 atoms): 201 s on 8 vCPUs (AMD EPYC).", "PBE0 single points without and with spin–orbit coupling, in the DFT code (9 atoms): 23 s on 4 vCPUs (AMD EPYC).", "CCSD(T) in a triple-zeta basis, and MP2 in a quadruple-zeta one, in the DFT code (9 atoms): 28 s on 8 vCPUs (AMD EPYC).", "PBE0-D3(BJ) single points of the two unrelaxed fragments, in the DFT code (32 atoms): 14 s on 16 vCPUs (AMD EPYC)."]}